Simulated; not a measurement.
{"formula": "Ce2YNi2Si2", "space_group": "R-3m", "property": "orbital make-up of the electronic states", "method": {"name": "r²SCAN, with Löwdin's projections of the states", "program": "our DFT code", "known_error": "In our tests on 61 crystals, our DFT code and VASP agreed within 0.05 eV on a centre and 1 point on a share nine times in ten, but another choice of orbitals often changes a share by 10 to 60% of itself, and typically moves a centre by 0.1 eV, or by 0.3 for an early metal's d and 0.7 for a metal's p."}, "notes": ["Our DFT code projects the states on free atoms' orbitals, made orthogonal by Löwdin's method, and our own script averages over energy, so counts and shares are approximate.", "A shell's centre is the mean energy of the middle 80% of its filled states, over all its element's atoms, and its marks are the means around their 10% and 90% points. Its count includes its share of the bonds, so a formally empty shell has one too.", "Energies are from the Fermi level, and states are counted down to −12 eV, or −17 for Ce 5d, Y 4d and Si 3p. A shell may have gaps between its marks, so its centre is a mean and needn't be a level. Weight in a distant band can pull a mark far out, and the centre too.", "Densities of states are of both spins, and are converged to about 5%, except beside narrow peaks and in dips. Those at the Fermi level are averaged over about 0.1 eV, so beside a steep edge they take in its tail.", "The rest of the states lies in shells that aren't named, such as most elements' outer s, or in no orbital, as between the atoms. Most metals' empty p shells aren't projected on, so their neighbours' counts and shares take in part of that weight.", "The d shells of Ce and Y are wide enough to take in part of the neighbours' states, so their weight in the filled states and at the Fermi level can be too high.", "These states are calculated without spin–orbit coupling, which would split Ce 4f.", "The remaining notes are on the crystal's structure and ground state.", "r²SCAN leaves the 4f electron of trivalent Ce at the Fermi level, which can make an insulator a metal. A partly filled 4f shell has several states in r²SCAN, and a calculation can end in one that is up to 0.1 eV per atom above the lowest."], "caution": "The crystal's structure or ground state is in some doubt; see the notes after the results.", "structure": {"cell": {"a": 4.098, "c": 26.926}, "sites": [["Ce", "6c", 0, 0, 0.1366], ["Y", "3a", 0, 0, 0], ["Ni", "6c", 0, 0, 0.406], ["Si", "6c", 0, 0, 0.2626]], "relaxed_in": "r²SCAN", "starting_structure": "a calculated one from the Alexandria database"}, "values": {"filled_shells": {"Ce 5d": {"electrons_per_atom": 2.6, "centre_eV": -2.29, "lower_mark_eV": -6.0, "upper_mark_eV": -0.5}, "Ce 4f": {"electrons_per_atom": 1.1, "centre_eV": -0.72, "lower_mark_eV": -2.4, "upper_mark_eV": -0.1}, "Y 4d": {"electrons_per_atom": 2.1, "centre_eV": -2.51, "lower_mark_eV": -6.8, "upper_mark_eV": -0.5}, "Ni 3d": {"electrons_per_atom": 8.8, "centre_eV": -2.05, "lower_mark_eV": -3.2, "upper_mark_eV": -1.0}, "Si 3p": {"electrons_per_atom": 3.0, "centre_eV": -2.86, "lower_mark_eV": -4.5, "upper_mark_eV": -0.8}}, "states_at_the_fermi_level_per_eV_per_atom": 0.72, "mean_states_per_eV_per_atom_in_ranges_from_the_fermi_level": {"−1.5 to 0 eV": 0.99, "−0.3 to 0 eV": 0.73, "0 to 0.3 eV": 1.16, "0 to 1.5 eV": 2.6}, "shares_at_the_fermi_level_percent": {"Ce 4f": 58, "Ce 5d": 13, "Ni 3d": 9, "Y 4d": 9, "Si 3p": 6, "the rest": 5}, "states_at_the_fermi_level_per_eV_per_atom_of_its_element": {"Ce 5d": 0.32, "Ce 4f": 1.46, "Y 4d": 0.47, "Ni 3d": 0.24, "Si 3p": 0.15}}, "ground_state": {"method": "r²SCAN", "program": "our DFT code", "energy_above_hull_meV_per_atom": 29, "magnetic_order": "ferromagnetic"}, "notes_on_the_results": {"notes": ["Within 1.5 eV of the Fermi level the density of states, per eV and atom and averaged over about 0.1 eV, is highest (3.76) at +1.10 eV. Within 1.5 eV of the Fermi level it is lowest (0.63) at −0.35 eV.", "The remaining notes are on the crystal's structure and ground state.", "DFT often gives a metal weak moments that the real one lacks, so this one's may not be real."]}, "run_times": {"this_property": ["Our DFT code, r²SCAN single point with density of states (7 atoms, 10×10×10 k-mesh, 19×19×19 k-mesh for the density of states, spin-polarised): 75 s on 16 vCPUs (Intel Xeon)."]}}